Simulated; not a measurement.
{"formula": "RaInIO6", "space_group": "P312", "property": "spin–orbit splittings at the band edges", "method": {"name": "r²SCAN with spin–orbit coupling", "program": "dft", "known_error": "In our tests on 11 semiconductors with no atom heavier than tellurium, r²SCAN's split-off energies were typically 5% under the measured ones (in Carrier and Wei, arXiv:cond-mat/0403409), while its gaps are usually too narrow, and its spin splittings have had only one test against measurement (Sakano et al., arXiv:1205.3005)."}, "notes": ["The bands, and so the gap, were made self-consistent with spin–orbit coupling, with no atom moved.", "Coordinates of k are in the reciprocal axes of the conventional cell.", "The remaining notes are on the crystal's structure and ground state.", "Nearly all the compounds of Ra from which the hull is built are copies of like elements' compounds, so a missing competing phase is likelier than usual.", "The gap in r²SCAN is typically 20 to 30% too narrow, by our tests."], "structure": {"cell": {"a": 5.458, "c": 5.866}, "sites": [["Ra", "1a", 0, 0, 0], ["In", "1d", "1/3", "2/3", 0.5], ["I", "1f", "2/3", "1/3", 0.5], ["O", "6l", 0.4, 0.0376, 0.6875]], "relaxed_in": "r²SCAN", "starting_structure": "a guess, made by putting other elements into another crystal's structure, with its cell estimated from like compounds, by learned potentials and a fit to DFT's volumes"}, "values": {"r²SCAN_gap_without_the_coupling_eV": 2.82, "r²SCAN_gap_with_the_coupling_eV": 2.77, "valence_top_at": "near k = (0.12, 0.12, 0.09)", "conduction_bottom_at": "Γ", "valence_spin_splitting_meV": 78, "conduction_spin_splitting_meV": 0, "conduction_spin_splitting_coefficient_α_eV_Å": "under 0.05"}, "ground_state": {"method": "r²SCAN", "program": "dft", "energy_above_hull_meV_per_atom": 0, "magnetic_order": "none"}, "notes_on_the_results": {"notes": ["Without the coupling, neither edge is a threefold level that lies clear of the other bands, so no split-off energy is given.", "Spins at the valence edge: the band's two branches lie 78 meV apart. The edge is a valley away from the k-points at which time reversal makes them meet, so it has no linear coefficient. Of such points the band comes nearest to the edge at Γ, 62 meV lower, near which its branches part by 2αk, with α of 0.10 eV Å along [0 0 1] and next to nothing across it.", "Spins at the conduction edge: the band's two branches lie within 1 meV of each other. Near Γ they have no splitting that is linear in k, or one with a coefficient under 0.05 eV Å."]}, "run_times": {"this_property": ["r²SCAN+SOC single point with band energies (9 atoms, 81 k-points, with a search for the band edges over many further k-points): 57 s on 16 vCPUs (AMD EPYC)."]}}